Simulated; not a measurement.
{"formula": "Cs2GdTmS4", "space_group": "P-3m1", "property": "refractive index and optical absorption", "method": {"name": "r²SCAN+rVV10 by independent particles, moved to HSE06's gap, without excitons, local fields, phonons or spin–orbit coupling", "program": "our DFT code", "known_error": "We have no test on magnets or with 4f electrons held in the core, and in our tests on 54 other crystals with direct gaps over 1.2 eV, it missed the refractive index measured below the gap by 3% on average."}, "notes": ["Spin–orbit coupling, which is left out, may lower the onsets.", "The onsets share the error of HSE06's gap. In our tests on six semiconductors with 4f electrons in the core, HSE06's gap was narrower than the measured one, mostly an edge of absorption, by 0.35 eV on average and by up to 0.6.", "The remaining notes are on the crystal's structure and ground state.", "Tm is calculated as trivalent, with its 4f electrons held in the core, so their moment and levels are left out. Its PAW file is pslibrary's, regenerated with an added f projector that was set by agreement with VASP.", "Tm's empty 4f level may really lie below the conduction band, and narrow the gap.", "The gap in r²SCAN+rVV10 is usually too narrow, unless a real 4f level lies inside it.", "r²SCAN+rVV10 can choose the wrong magnetic order, or give one to a crystal that really has none."], "caution": "Some of these results are doubtful; see the notes after them.", "structure": {"cell": {"a": 4.049, "c": 16.007}, "sites": [["Cs", "2d", "1/3", "2/3", 0.2522], ["Gd", "1a", 0, 0, 0], ["Tm", "1b", 0, 0, 0.5], ["S", "2d", "1/3", "2/3", 0.589], ["S", "2d", "1/3", "2/3", 0.9061]], "relaxed_in": "r²SCAN+rVV10", "starting_structure": "a calculated one from the Open Quantum Materials Database"}, "values": {"refractive_index_at_long_wavelengths": 2.19, "electronic_permittivity": 4.81, "refractive_index_at_589_nm": 2.3, "refractive_index_at_589_nm_by_polarisation": {"across c": 2.32, "along c": 2.25}, "birefringence_at_long_wavelengths": 0.053, "birefringence_at_589_nm": 0.068, "abbe_number": 15, "onset_of_direct_absorption_at_1_per_μm_eV": 3.61, "onset_above_band_gap_eV": 0.53, "onset_of_direct_absorption_at_10_per_μm_eV": 3.75, "direct_absorption_at_589_nm_per_μm": 0, "efficiency_of_an_ideal_solar_cell_0.5_μm_thick_by_direct_absorption_percent": 1.4}, "ground_state": {"method": "r²SCAN+rVV10", "program": "our DFT code", "energy_above_hull_meV_per_atom": 3, "magnetic_order_without_the_4f_moments_of_Tm": "antiferromagnetic"}, "notes_on_the_results": {"notes": ["Every transition is moved up by 0.57 eV, which makes the least direct gap 3.08 eV, as in HSE06. That is also its band gap, to within 0.02 eV.", "The transition across r²SCAN+rVV10's least direct gap is weak: its Kane energy 2|p|²/m is 0.13 eV, as a mean over polarisations (0.18 across c and 0.02 along c). That is summed over the 4 transitions within about 0.03 eV of the lowest. The first transition at that point whose mean Kane energy is 1 eV or more lies 0.57 eV higher.", "Direct absorption that is under 1 per μm, but can still matter in a thick piece, begins at the least direct gap of 3.08 eV.", "Some polarisation reaches 1 per μm at 3.47 eV, and at 3.65 eV all of them do, a spread of 0.18 eV. By axis, it is first reached at 3.59 eV across c and 3.65 eV along c.", "Up to 10 eV, the mean ε₂, smoothed by 0.1 eV, has peaks of 5.1 at 4.8 eV, 7.9 at 7.1 eV and 7.6 at 7.9 eV.", "Sunlight (AM1.5G) offers 1.5 mA/cm² above the band gap of 3.07 eV, of which a film 500 nm thick on a mirror, with no reflection at its front, absorbs 0.5. With only the radiative loss of a perfect absorber with that gap, a film's efficiency would be 1.4%.", "In a magnet one shift for all transitions is crude, and those within an ion's own shell, which colour many such crystals, are missing. The 4f electrons of Tm are held in the core, so every transition from or to them is missing, and the real crystal can absorb light below these onsets. r²SCAN+rVV10 misplaces the f levels of Gd, so the transitions from or to them are unreliable.", "The order of its spins splits polarisations that the given structure makes alike, so the spread of the onsets is unsure, and the birefringence may owe something to that order."]}, "run_times": {"this_property": ["Our DFT code, HSE06 single point with band energies (16 atoms, 18 k-points, bands at 5 k-points, spin-polarised): 9.7 min on 16 vCPUs (Intel Xeon).", "Our DFT code, r²SCAN+rVV10 single point with independent-particle optics (16 atoms, 150 k-points, 186 bands, k·p interpolation between the k-points, spin-polarised): 3.8 min on 16 vCPUs (Intel Xeon).", "Our DFT code, r²SCAN+rVV10 single point with independent-particle optics (16 atoms, 150 k-points, 1 k-point for the optics, 69 empty bands, spin-polarised): 43 s on 16 vCPUs (AMD EPYC).", "Together these used 3.8 vCPU-hours."]}}